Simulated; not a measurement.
{"formula": "AlN", "space_group": "P6_3mc", "property": "a dopant's or impurity's charge states, levels and formation energy", "of": {"defect": "S on N's site"}, "series": ["Guests on N's site in AlN (P6_3mc)", "S on N's site in different crystals"], "results": {"r²SCAN": {"method": {"name": "r²SCAN supercell at one k-point, searched from several starting structures in PBEsol, corrected for its size, and set against HSE06's band edges, with the energies of the states that are stable or nearly so from a larger supercell of 156 atoms", "program": "VASP 6.6.1 for the supercells and the alignment of the band edges, and our DFT code for the host's permittivities, gap in HSE06 and competing phases, with our own scripts for the search, the relaxations and the size correction", "known_error": "As it's run here, 16 levels of single donors were 0.12 eV from measured ones on average, or 39% of their mean depth. It gave no value for 4 more, which may be the harder ones. The tests of the method as it's run here weren't blind: the calculation, and our rules for which values count, were refined after results on those cases had been seen, though nothing was fitted to them. With earlier builds and no larger supercell, a blind test missed our pass mark on 20 donors, whose depths were 0.15 eV from measured ones on average (75% of the mean depth). Formation energies were checked only for 8 interstitial 3d metals in Si, and were 0.43 eV (16%) from measured ones on average, and mostly too low.", "formation_energies": "They are VASP's, all lowered by 0.15 eV, which is our DFT code's difference from it on single points at a charge of +1, each with its own elements. That is because VASP's PAW files here are lighter."}, "values": {"host_band_gap_in_HSE06_eV": 5.6, "stable_charges": [1, 0], "further_charges_may_be_stable": true, "transition_levels": [{"charges": "+1/0", "above_valence_band_eV": null, "below_conduction_band_eV": null}], "formation_energy_with_fermi_level_at_valence_band_top_eV": {"+1": -1.66, "0": null}, "formation_energy_with_fermi_level_in_mid_gap_eV": 1.14, "growth_for_these_energies": {"favours_the_defect": "most", "chemical_potentials_from_elements_at_0_K_eV": {"S": -2.07, "N": -3.26}, "in_equilibrium_with": ["elemental Al", "solid Al₂S₃ from the Materials Project"]}}, "bader_charges": {"method": "Bader's partition of r²SCAN's density in our DFT code, on VASP's structures and spins, in units of e. They are usually much smaller than formal charges.", "by_the_cell's_charge": {"+1": {"guest": -1.74, "atom_that_it_replaces": -2.5, "nearest_neighbours": [{"element": "Al", "count": 4, "mean_charge": 2.49, "in_the_perfect_crystal": 2.5}]}}}, "second_code": {"method": "Our DFT code repeated the stable states in r²SCAN as single points on VASP's structures and spins, with its own PAW files and its own energies of the elements. It then searched each for a lower electronic state, with the spin free and the atoms held. The structures, the band edges, any change in a larger supercell and any hydrogen-like estimate are taken from the first calculation, so those aren't checked.", "formation_energy_from_the_elements_in_mid_gap": {"VASP_eV": 2.47, "dft_eV": 2.32, "difference_as_percent": -6.3}, "search_by_charge": {"+1": "It found no state more than 0.05 eV lower."}}}, "HSE06": {"method": {"name": "HSE06 supercell at one k-point, with the atoms relaxed from where r²SCAN left them after a search in PBEsol, and corrected for its size, with r²SCAN's changes of energy in a larger supercell of 156 atoms", "program": "Our DFT code, after the semilocal runs in VASP 6.6.1, with our own scripts for the search, the relaxations and the size correction", "known_error": "As it's run here, 19 levels of single donors were 0.10 eV from measured ones on average, or 32% of their mean depth. It gave no value for 1 more, which may be the harder ones. The tests of the method as it's run here weren't blind: the calculation, and our rules for which values count, were refined after results on those cases had been seen, though nothing was fitted to them. With an earlier build of VASP, no larger supercell and the atoms held, a blind test missed our pass mark on 20 donors, whose depths were 0.13 eV from measured ones on average (59% of the mean depth)."}, "values": {"host_band_gap_eV": 5.6, "stable_charges": [1, 0], "transition_levels": [{"charges": "+1/0", "above_valence_band_eV": 5.31, "below_conduction_band_eV": 0.29, "doubt": "One of its states may have a widely spread carrier, so it is less sure"}]}}, "DD-RSH-CAM": {"method": {"name": "DD-RSH-CAM supercell at one k-point, with the atoms relaxed from where r²SCAN left them after a search in PBEsol, and corrected for its size, with r²SCAN's changes of energy in a larger supercell of 156 atoms", "program": "Our DFT code, after the semilocal runs in VASP 6.6.1, with our own scripts for the search, the relaxations and the size correction", "known_error": "As it's run here, 20 levels of single donors were 0.15 eV from measured ones on average, or 50% of their mean depth, and mostly too deep. The tests of the method as it's run here weren't blind: the calculation, and our rules for which values count, were refined after results on those cases had been seen, though nothing was fitted to them. With an earlier build of VASP, no larger supercell and the atoms held, a blind test missed our pass mark on 17 donors, whose depths were 0.19 eV from measured ones on average (79% of the mean depth)."}, "values": {"host_band_gap_eV": 6.4, "stable_charges": [1, 0], "further_charges_may_be_stable": true, "transition_levels": [{"charges": "+1/0", "above_valence_band_eV": 5.95, "below_conduction_band_eV": 0.45, "doubt": "One of its states may have a widely spread carrier, so it is less sure"}]}}}, "agreement": "The functionals r²SCAN, HSE06 and DD-RSH-CAM agree that this defect can turn positive (a donor level), and that it is stable at a charge of +1 and 0. A level counts here however deep it is, and needn't dope the crystal. Further charges may be stable in r²SCAN and DD-RSH-CAM. The one level that can be compared is (+1/0): HSE06 and DD-RSH-CAM put it 95% and 93% of the way up their gaps, and differ by 2% of the gap. Levels that aren't settled in r²SCAN are left out of this comparison, and may differ more. These results aren't independent: the hybrids start from r²SCAN's structures and spins, or from each other's, and try no other charge, and r²SCAN takes HSE06's band edges.", "formation_energy_from_the_elements_in_mid_gap": {"about": "The guest comes from its element at 0 K, and any atom that it replaces returns to its own, so no compound limits their chemical potentials. The Fermi level is in the middle of HSE06's gap, and each method has its own lowest charge there. The elements have r²SCAN's structures and magnetic orders in each method, but for weak moments and moves worth under 0.05 eV, and any change that r²SCAN found in a larger supercell is added in each. Unless it's noted otherwise, the r²SCAN and rev-vdW-DF2 values are VASP's, shifted by our DFT code's difference from it on single points in r²SCAN. The HSE06 value comes from the same code and supercells as its levels, with no dispersion forces. The rev-vdW-DF2 value comes from single points in VASP on r²SCAN's structures and spins, at each charge within 0.5 eV of the lowest in r²SCAN. HSE06's and rev-vdW-DF2's formation energies haven't been checked against measurements.", "r²SCAN": {"program": "VASP, shifted towards our DFT code", "charge": 1, "energy_eV": 2.32}, "HSE06": {"program": "our DFT code", "charge": 1, "energy_eV": 2.15, "by_charge_with_fermi_level_at_valence_band_top_eV": {"+1": -0.65, "0": 4.66}}, "rev-vdW-DF2": {"program": "VASP, shifted towards our DFT code", "charge": 1, "energy_eV": 2.44}, "agreement": {"on_the_sign": "they agree", "spread_eV": 0.29, "spread_as_percent_of_the_mean_size": 13}}, "explaining_quantities": {"about": "These are for the first supercell, and the charges that came out stable, except those whose energy is only an estimate. Each functional relaxes from the last one's structure, and stops once it's predicted to gain under 8 meV more (16 in r²SCAN, after its first step), so distances may be a few hundredths of an Å off its own minimum, or still the last one's. One k-point can split bonds that should be equal, by as much as 6% for a soft centre in a narrow gap, and so a splitting of that size doesn't show a real distortion. A guest's move off its site may be false too. Orbitals are Kohn–Sham ones at the supercell's one k-point, which misses the band edges, and count from that functional's own valence-band top with no correction for the cell's charge, so they aren't transition levels. The nearest atoms needn't all be bonded.", "host_band_edges_on_r²SCAN's_structure_with_the_mean_potentials_aligned": {"r²SCAN": {"valence_band_top_eV": 0.0, "conduction_band_bottom_eV": 4.91}, "HSE06": {"valence_band_top_eV": -0.65, "conduction_band_bottom_eV": 4.95}}, "host_static_permittivity_in_r²SCAN_principal_values": [7.8, 7.8, 9.2], "r²SCAN": {"moments_and_shares": "within VASP's atomic spheres", "nearest_atoms_of_the_replaced_atom_Å": {"Al": [1.89, 1.89, 1.89, 1.9]}, "by_charge": {"+1": {"no_atom_moved_in_this_functional": true, "nearest_atoms_Å": {"Al": [2.2, 2.2, 2.21, 2.25]}, "guest_off_its_site_Å": 0.05, "largest_move_of_a_host_atom_Å": 0.4, "the_cell's_moment_μB": 0, "highest_filled_orbital": {"eV": -0.18, "percent_on_the_guest": 4}, "lowest_empty_orbital": {"eV": 5.58, "percent_on_the_guest": 0}}}}, "HSE06": {"moments_and_shares": "Hirshfeld's and Voronoi's, in our DFT code", "nearest_atoms_of_the_replaced_atom_Å": {"Al": [1.89, 1.89, 1.89, 1.9]}, "by_charge": {"+1": {"no_atom_moved_in_this_functional": true, "nearest_atoms_Å": {"Al": [2.2, 2.2, 2.21, 2.25]}, "guest_off_its_site_Å": 0.05, "largest_move_of_a_host_atom_Å": 0.4, "the_cell's_moment_μB": 0, "highest_filled_orbital": {"eV": -0.19, "percent_on_the_guest": 4}, "lowest_empty_orbital": {"eV": 6.29, "percent_on_the_guest": 0}}, "0": {"nearest_atoms_Å": {"Al": [2.22, 2.22, 2.25, 2.29]}, "guest_off_its_site_Å": 0.11, "largest_move_of_a_host_atom_Å": 0.5, "the_cell's_moment_μB": 1, "moment_on_the_guest_μB": 0.0, "highest_filled_orbital": {"eV": 4.38, "percent_on_the_guest": 0}, "lowest_empty_orbital": {"eV": 6.32, "percent_on_the_guest": 0}}}}, "DD-RSH-CAM": {"moments_and_shares": "Hirshfeld's and Voronoi's, in our DFT code", "nearest_atoms_of_the_replaced_atom_Å": {"Al": [1.89, 1.89, 1.89, 1.9]}, "by_charge": {"+1": {"nearest_atoms_Å": {"Al": [2.21, 2.21, 2.21, 2.26]}, "guest_off_its_site_Å": 0.05, "largest_move_of_a_host_atom_Å": 0.41, "the_cell's_moment_μB": 0, "highest_filled_orbital": {"eV": -0.2, "percent_on_the_guest": 4}, "lowest_empty_orbital": {"eV": 7.21, "percent_on_the_guest": 1}}, "0": {"nearest_atoms_Å": {"Al": [2.21, 2.21, 2.25, 2.31]}, "guest_off_its_site_Å": 0.1, "largest_move_of_a_host_atom_Å": 0.51, "the_cell's_moment_μB": 1, "moment_on_the_guest_μB": 0.0, "highest_filled_orbital": {"eV": 4.47, "percent_on_the_guest": 0}, "lowest_empty_orbital": {"eV": 7.23, "percent_on_the_guest": 1}}, "-1": {"is_settled": false, "nearest_atoms_Å": {"Al": [2.21, 2.22, 2.25, 2.37]}, "guest_off_its_site_Å": 0.13, "largest_move_of_a_host_atom_Å": 0.6, "the_cell's_moment_μB": 0, "highest_filled_orbital": {"eV": 4.54, "percent_on_the_guest": 0}, "lowest_empty_orbital": {"eV": 7.4, "percent_on_the_guest": 1}}}}}, "structure": {"host": {"relaxed_in": "r²SCAN", "relaxed_by": "our DFT code", "cell": {"a": 3.107, "c": 4.979}, "sites": [["Al", "2b", "1/3", "2/3", 0], ["N", "2b", "1/3", "2/3", 0.3816]], "starting_structure": "a measured one from the Crystallography Open Database"}, "defect_in_r²SCAN": {"supercell_vectors_Å": [[7.768, 2.691, -4.979], [-1.554, 8.072, -4.979], [7.768, 2.691, 4.979]], "the_16_nearest_atoms_from_the_guest_by_charge_Å": {"+1": [["Al", -0.01, 2.07, 0.75], ["Al", -1.8, -1.03, 0.75], ["Al", 1.8, -1.04, 0.75], ["Al", 0.0, 0.0, -2.25], ["N", -1.59, -0.91, -2.5], ["N", 1.59, -0.92, -2.5], ["N", -0.01, 1.84, -2.5], ["Al", -0.01, 0.0, 3.13], ["N", -1.58, -2.72, 0.05], ["N", 1.57, 2.73, 0.05], ["N", 1.58, -2.73, 0.05], ["N", 3.16, -0.01, 0.05], ["N", -1.58, 2.74, 0.05], ["N", -3.17, 0.0, 0.05], ["N", -1.58, -0.9, 2.6], ["N", 1.57, -0.91, 2.6]]}}}, "notes": {"on all the methods": ["Charges from +1 to −1 were calculated, in a supercell of 64 atoms whose images lie 9.6 Å apart. There, at one mean-value k-point, away from Γ, VASP relaxed 40 defect structures with PBEsol, and then, with r²SCAN, the best at each charge that the defect held. A relaxation stops, often at its first step in the second functional, once it is predicted to gain under 4 meV more in the first or 8 meV in the second (16 after its first step), and that gain is counted. One that runs out of steps may have up to 50 meV left. The size correction (after Kumagai and Oba) uses a static permittivity of 7.8 to 9.2 by axis. Of the structures in PBEsol, 28 began from random distortions, at charges of +1, 0 and −1. Where PBEsol left other forms near the best there, the lowest few were relaxed in r²SCAN too. That stage found no clearly lower state that is counted.", "Only the nearest neighbours are listed, so longer bonds may be left out.", "Every value leaves out spin–orbit coupling, which in r²SCAN hardly changes the host's gap.", "The host was relaxed with its symmetry kept. On a coarser k-mesh that both codes took, VASP's gap with the supercell's PAW files differs from our DFT code's in HSE06 by −0.013 eV (−0.2%), and in DD-RSH-CAM by −0.056 eV (−0.9%). The conduction-band bottom is set by our DFT code's gap, so depths below it from VASP's cells would change by as much against VASP's own.", "DD-RSH-CAM's share of exact exchange comes from the electronic permittivity in r²SCAN, and wasn't made self-consistent. Fitted to the screening in the random-phase approximation on r²SCAN's bands, its inverse range is 1.43 Å⁻¹.", "The search can still miss a lower structure. In 91 settled defects of a random sample, twelve further random starting structures at each charge that they held lowered the least energy at some Fermi level by over 0.1 eV in 11, in r²SCAN's first supercell. The median of those falls was 0.4 eV (17% of the gap), and the largest 1.9 eV. Counting unstable charges too, 27 of 424 states fell by over 0.1 eV. This record's values include no such further random structures.", "To scale any error here, 0.1 eV is 1.8% of this crystal's gap in HSE06. The tests and other runs of ours that the methods' notes cite mostly used earlier builds of the programs."], "on r²SCAN": ["Aligned by the mean electrostatic potential, HSE06's valence-band top lies 0.65 eV below r²SCAN's, and its conduction-band bottom 0.04 eV above r²SCAN's, whose gap is 4.91 eV with the supercell's settings. Unless it is said below, a deep level stays put while those edges move, so its depth changes by that edge's shift.", "With r²SCAN, VASP also relaxed the states that are stable or nearly so in a larger supercell, of 156 atoms whose images lie 12.3 Å apart, and corrected them likewise. That changed their energies by −0.09 eV at +1 and +0.07 eV at −1. The results include those changes, while the structures are the first cell's. Any other charge takes the change of the nearest one that was repeated. Counting from the valence-band top, the first cell alone gave (+1/−1) unsettled at 5.51 eV.", "The level (+1/0) isn't settled: at a charge of 0, the search for a trapped electron found, as its lowest, one that has at most a quarter of its orbital on any one atom, and whose depth this method can't give. Such a carrier can still be a small polaron that one atom shares with its neighbours. By r²SCAN or r²SCAN+rVV10, with the self-interaction taken out, most that we examined had over two thirds of their orbital on seven atoms. Whatever that state's energy, the charges +1 and −1 cross 5.59 eV above the valence-band top and 0.01 eV below the conduction-band bottom, so the donor level is at least that deep. It isn't known whether the defect can turn negative.", "At a charge of +1, it has 4 Al at 2.20 to 2.25 Å, where N had 4 Al at 1.89 Å.", "These further numbers aren't settled. A state at a charge of 0 isn't counted, since a carrier might trap itself more deeply. If it is counted, then by r²SCAN's own states, at +1, 0 and −1, (+1/0) lies 0.27 eV below the conduction-band bottom. At a charge of 0 the search for a trapped electron found one that is bound by 0.74 eV, but only 17% of it lies on its leading atom. The distortion that traps the electron costs 1.51 eV, so that its light would peak at 3.34 eV.", "These numbers aren't settled, and are only for information. With the Fermi level at the valence-band top, the formation energy came out at 3.87 eV or less at a charge of 0. A bound isn't a run's energy, but that of the next charge with a weakly bound carrier added.", "With the Fermi level at the valence-band top, the formation energy is 9.51 eV at a charge of −1. By these runs that charge is never stable, and in a larger cell the defect may not keep it.", "N₂ is taken as no richer than at 1000 K and 1 bar, and all else is at 0 K. With the Fermi level less than 1.66 eV above the valence-band top its energy is below zero, so it would form until it had pushed the Fermi level back.", "The supercell's shape and volume were held, and the strain around this S reaches its images, so the formation energies may be too high or too low.", "HSE06 often makes so wide a gap too narrow, by a few tenths of an eV or, in the widest, by over 2 eV, so levels may lie further from one edge or both than is given, and one just inside the true gap may be missed. The edges' error also passes into the formation energies of charged states, and of those with a shallow or localised carrier.", "The chemical potentials rest on energies at 0 K in r²SCAN, by our DFT code, of the elements, the host and any competing phases, each relaxed within its symmetry and searched for lower magnetic states in small cells. Those phases were picked from lists of known and predicted crystals by earlier calculations and learned potentials' estimates, so one may have been missed. Unmeasured cells that seem to be only the host with a little of the guest weren't counted."], "on HSE06": ["Our DFT code then relaxed the perfect cell and three of the defect's structures in HSE06, on the same lattice. The perfect cell's atoms hardly moved. The valence-band top and the gap of 5.60 eV are HSE06's by our DFT code for the crystal's own cell, whose atoms were relaxed likewise, but on a k-mesh and with its symmetry kept. That hardly changed the gap.", "A carrier that is widely spread in r²SCAN isn't shown to be localised in the hybrid. Such an electron's level is less sure.", "At each structure's end our DFT code searched for a lower electronic state, with the net spin free. The atoms were held in that search, so it can miss a state that is lower only once they have moved. For the states that count it found none more than 0.03 eV lower.", "With r²SCAN, VASP also relaxed the states that are stable or nearly so in a larger supercell, of 156 atoms whose images lie 12.3 Å apart, and corrected them likewise. That changed their energies by −0.09 eV at +1 and +0.07 eV at −1. HSE06 wasn't run in that cell, and its energies at those charges are given the same changes. Any other charge takes the change of the nearest one that was repeated.", "As the Fermi level rises through the gap, the defect's charge goes from +1 to 0. (+1/0) lies 5.31 eV above the valence-band top and 0.29 eV below the conduction-band bottom. No negative state was found to be stable in the gap (though the crossing (0/−1) lies only 0.05 eV inside the conduction band).", "Counting from the valence-band top, the study from r²SCAN's energies, in the same gap, has (+1/0) not settled.", "At a charge of +1, it has 4 Al at 2.20 to 2.25 Å, where N had 4 Al at 1.89 Å. At a charge of 0, with one unpaired electron and 46% of the atoms' spin on three Al, it has 4 Al at 2.22 to 2.29 Å, where N had 4 Al at 1.89 Å.", "The defect's own relaxation in HSE06 gained 0.00 eV at +1, 0.01 eV at 0 and 0.01 eV at −1. At a charge of 0 the hybrid started from a structure that may spread the electron too far in so polar a crystal, so its level may be deeper.", "The following capture's numbers are only for information, and aren't settled, since a carrier has a wide orbital, which so small a cell confines. At a charge of 0 the defect can capture a hole from the valence-band top, which frees 5.31 eV. The atoms then move, by 1.7 amu^½ Å in mass-weighted distance, and give 1.20 eV to phonons, so the emission peaks at 4.10 eV. Of that relaxation, 0.21 eV is the correction for the cell's size, mostly for the ions' polarisation beyond it. The motion and its forces are only those within the cell. By the forces that set off that motion, the phonons' mean energy is 78 meV, and so the Huang–Rhys factor is 15. That makes the band 0.72 eV wide at half its height in the cold, and 0.76 eV at 300 K. The two states' parabolas cross 3.5 eV up, which is the classical barrier to capture without light. Any error in HSE06's gap passes into these energies.", "HSE06 often makes so wide a gap too narrow, by a few tenths of an eV or, in the widest, by over 2 eV, so levels may lie further from one edge or both than is given, and one just inside the true gap may be missed."], "on DD-RSH-CAM": ["Our DFT code then relaxed the perfect cell and three of the defect's structures in DD-RSH-CAM, on the same lattice. The perfect cell's atoms hardly moved. The valence-band top and the gap of 6.40 eV are DD-RSH-CAM's by our DFT code for the crystal's own cell, whose atoms were relaxed likewise, but on a k-mesh and with its symmetry kept. That hardly changed the gap. DD-RSH-CAM's share of exact exchange falls from 100% at short range to 24% at long range, which is the inverse of the crystal's electronic permittivity, and is half way between at 0.3 Å.", "A carrier that is widely spread in r²SCAN isn't shown to be localised in the hybrid. Such an electron's level is less sure.", "A charge of −1 isn't counted, since its last carriers may belong to the host, and stay near the defect only in so small a cell. But it may be a real state of the defect.", "At each structure's end our DFT code searched for a lower electronic state, with the net spin free. The atoms were held in that search, so it can miss a state that is lower only once they have moved. For the states that count it found none more than 0.03 eV lower.", "With r²SCAN, VASP also relaxed the states that are stable or nearly so in a larger supercell, of 156 atoms whose images lie 12.3 Å apart, and corrected them likewise. That changed their energies by −0.09 eV at +1 and +0.07 eV at −1. DD-RSH-CAM wasn't run in that cell, and its energies at those charges are given the same changes. Any other charge takes the change of the nearest one that was repeated.", "As the Fermi level rises through the gap, the defect's charge seems to go from +1 to 0, then −1. (+1/0) lies 5.95 eV above the valence-band top and 0.45 eV below the conduction-band bottom. (0/−1) isn't settled, and came out 6.31 eV above the valence-band top and 0.09 eV below the conduction-band bottom.", "Counting from the valence-band top, the study from r²SCAN's energies, in HSE06's gap of 5.6 eV, has (+1/0) not settled.", "At a charge of +1, it has 4 Al at 2.21 to 2.26 Å, where N had 4 Al at 1.89 Å. At a charge of 0, with one unpaired electron and 46% of the atoms' spin on three Al, it has 4 Al at 2.21 to 2.31 Å, where N had 4 Al at 1.89 Å. At a charge of −1, it has 4 Al at 2.21 to 2.37 Å, where N had 4 Al at 1.89 Å.", "The defect's own relaxation in DD-RSH-CAM gained 0.00 eV at +1, 0.01 eV at 0 and 0.01 eV at −1. At a charge of 0 the hybrid started from a structure that may spread the electron too far in so polar a crystal, so its level may be deeper.", "The following capture's numbers are only for information, and aren't settled, since a carrier has a wide orbital, which so small a cell confines. At a charge of 0 the defect can capture a hole from the valence-band top, which frees 5.95 eV. The atoms then move, by 1.8 amu^½ Å in mass-weighted distance, and give 1.35 eV to phonons, so the emission peaks at 4.60 eV. Of that relaxation, 0.21 eV is the correction for the cell's size, mostly for the ions' polarisation beyond it. The motion and its forces are only those within the cell. By the forces that set off that motion, the phonons' mean energy is 79 meV, and so the Huang–Rhys factor is 17. That makes the band 0.77 eV wide at half its height in the cold, and 0.81 eV at 300 K. The two states' parabolas cross 3.9 eV up, which is the classical barrier to capture without light. Any error in DD-RSH-CAM's gap passes into these energies."]}, "run_times": ["HSE06 single point, with a search for lower states, in our DFT code, 2 runs (64 atoms): 36 to 76 s each on 8 vCPUs (AMD EPYC).", "HSE06 relaxation, with a search for lower states, in our DFT code, 4 runs (64 atoms): 37 to 260 s each on 8 vCPUs (AMD EPYC, Intel Xeon).", "HSE06 band edges of the host in our DFT code, 2 runs (4 atoms): 5 to 7 s each on 16 vCPUs (AMD EPYC, Intel Xeon).", "HSE06 relaxation of the host's own cell in our DFT code (4 atoms): 16 s on 8 vCPUs (Intel Xeon).", "DD-RSH-CAM single point, with a search for lower states, in our DFT code, 2 runs (64 atoms): 47 to 127 s each on 8 vCPUs (AMD EPYC).", "DD-RSH-CAM relaxation, with a search for lower states, in our DFT code, 4 runs (64 atoms): 60 to 902 s each on 8 vCPUs (AMD EPYC, Intel Xeon).", "DD-RSH-CAM band edges of the host in our DFT code (4 atoms): 6 s on 16 vCPUs (AMD EPYC).", "DD-RSH-CAM relaxation of the host's own cell in our DFT code (4 atoms): 20 s on 8 vCPUs (Intel Xeon).", "HSE06 single point of a reference in our DFT code, 2 runs (2 to 32 atoms): 8 to 83 s each on 8 vCPUs (AMD EPYC).", "r²SCAN single point, with a search for lower states, in our DFT code, 2 runs (64 atoms): 20 to 32 s each on 8 vCPUs (AMD EPYC).", "r²SCAN single point of a reference in our DFT code, 2 runs (2 to 32 atoms): 3 to 6 s each on 8 vCPUs (AMD EPYC)."]}